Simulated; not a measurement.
{"formula": "TmMn2", "space_group": "P6_3/mmc", "property": "plasma frequency and Fermi velocity", "method": {"name": "r²SCAN", "program": "Our DFT code and BoltzTraP2 26.3.1", "known_error": "In our tests on 28 metals, its plasma frequencies missed the measured ones by 13% in the median and were mostly too high, most of all in the magnets Fe and FeSn, at 1.7 and 2.6 times the measured."}, "notes": ["BoltzTraP2 interpolated the bands from 208 irreducible k-points. The sums over the Fermi surface are at 300 K, without spin–orbit coupling, averaged over magnetic domains. The plasma frequency is Drude's, unscreened. All electrons are taken to have one mean free path λ, which isn't calculated. Correlations that make electrons heavier are left out.", "These are the figures of the magnetic order that is given, and can change much with that order.", "The remaining notes are on the crystal's structure and ground state.", "A real form can lie above another if it is made at high pressure or temperature. DFT can also misrank two forms, as r²SCAN puts rutile above anatase, and hcp Co above bcc.", "Tm is calculated as trivalent, with its 4f electrons held in the core, so their moment and levels are left out. Its PAW file is pslibrary's, regenerated with an added f projector that was set by agreement with VASP.", "r²SCAN can give a metal moments that are too large, or that the real one lacks, and can choose the wrong order.", "r²SCAN's large moments on Mn made several metals' volumes over 5% too large in our tests."], "caution": "The crystal's structure or ground state is in some doubt; see the notes after the results.", "values": {"plasma_frequency_eV": 1.02, "rms_fermi_velocity_1e5_m_per_s": 1.02, "resistivity_times_mean_free_path_1e-16_ohm_m2": 52.1, "lowest_plasma_frequency_eV": 0.95, "highest_plasma_frequency_eV": 1.05, "resistivity_times_mean_free_path_along_best_axis_1e-16_ohm_m2": 50.0, "resistivity_times_mean_free_path_along_worst_axis_1e-16_ohm_m2": 57.0}, "structure": {"cell": {"a": 5.459, "c": 8.935}, "sites": [["Tm", "4f", "1/3", "2/3", 0.0622], ["Mn", "2a", 0, 0, 0], ["Mn", "6h", 0.832, 0.664, 0.25]], "relaxed_in": "r²SCAN", "starting_structure": "a measured one from the Crystallography Open Database"}, "ground_state": {"method": "r²SCAN", "program": "our DFT code", "energy_above_hull_meV_per_atom": 10, "magnetic_order_without_4f_moments": "antiferromagnetic"}, "notes_on_the_results": {"notes": ["The plasma frequency is 1.05 eV in the ab plane and 0.95 along c, with a root mean square of 1.02. On their own k-mesh, these sums have 0.73 states per eV and atom at the Fermi level.", "The resistivity times λ is 50.0 × 10⁻¹⁶ Ω m² in the ab plane and 57.0 along c, with a harmonic mean of 52.1.", "The remaining notes are on the crystal's structure and ground state.", "Its volume ends 13% larger than in the measured structure from which it began, which is beyond the usual error.", "The crystal lies 10 meV per atom above another structure of this formula, one built by analogy with a form of TmFe₂, in space group Fd-3m.", "A non-collinear magnetic order, of which none was calculated, is likely to be lower.", "In its magnetic order, a distortion strains the crystal by up to 0.5% and shifts atoms by up to 0.10 Å, which is averaged out in the structure that is given."]}, "run_times": {"this_property": ["Our DFT code, r²SCAN single point with band energies, 7 runs (24 atoms, 300 k-points, spin-polarised): from 2.3 min (bands at 39 k-points) to 5.0 min (bands at 208 k-points) on 16 vCPUs (AMD EPYC), summing to 27 min.", "BoltzTraP2, band interpolation and Boltzmann transport, 3 runs (24 atoms, 28 bands): from 3 s (39 irreducible k-points) to 4 s (208 irreducible k-points) on 4 vCPUs (Intel Xeon), summing to 10 s.", "Together these used 7.3 vCPU-hours."]}}